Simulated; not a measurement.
{"formula": "La3ZnSn2", "space_group": "Pnma", "property": "Bader charges", "method": {"name": "r²SCAN, with Bader's analysis of the density", "program": "our DFT code", "known_error": "In our tests on over 100 crystals, our DFT code's and VASP's mean charges of an element differed by 0.01 e in the median, and by about 0.3 e at most, in perchlorates, where our DFT code's match a calculation with all the electrons."}, "notes": ["Sites are numbered by element in the order of the structure's list, and are given only where an element's atoms differ by 0.05 e or more.", "A Bader charge is not an oxidation state: in a salt it's usually smaller, and in an alloy it also counts how the atoms share the space.", "Our own script averages the atoms' charges, and gives any maximum of the density on a bond between two like atoms of a non-metal or metalloid to those atoms.", "Electrons between the atoms, as in an electride, count as an atom's unless the density has a maximum there.", "The values leave out spin–orbit coupling.", "The remaining notes are on the crystal's structure and ground state.", "r²SCAN can give a metal moments that are too large, or that the real one lacks, and can choose the wrong order."], "caution": "The crystal's structure or ground state is in some doubt; see the notes after the results.", "structure": {"cell": {"a": 12.839, "b": 4.617, "c": 12.556}, "sites": [["La", "4c", 0.0533, 0.25, 0.1203], ["La", "4c", 0.2035, 0.25, 0.8013], ["La", "4c", 0.3752, 0.25, 0.0659], ["Zn", "4c", 0.146, 0.25, 0.3487], ["Sn", "4c", 0.3035, 0.25, 0.5013], ["Sn", "4c", 0.4729, 0.25, 0.8207]], "relaxed_in": "r²SCAN", "starting_structure": "a calculated one from the Alexandria database"}, "values": {"mean_charges_e": {"La": 1.29, "Zn": -0.69, "Sn": -1.59}, "charges_of_unlike_sites_e": {"La1": 1.3, "La2": 1.25, "La3": 1.32, "Sn1": -1.7, "Sn2": -1.48}, "mean_basin_volumes_Å3": {"La": 27.4, "Zn": 23.7, "Sn": 40.1}}, "ground_state": {"method": "r²SCAN", "program": "our DFT code", "energy_above_hull_meV_per_atom": 34, "magnetic_order": "ferromagnetic", "kind_of_order_is_decided_in_this_method": false}, "notes_on_the_results": {"notes": ["The remaining notes are on the crystal's structure and ground state.", "The magnetic order is undecided, since the lowest states are too close to rank with confidence."]}, "run_times": {"this_property": ["Our DFT code, r²SCAN single point with Bader charges (24 atoms, 112 k-points, spin-polarised): 4.7 min on 16 vCPUs (Intel Xeon)."]}}